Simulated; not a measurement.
{"formula": "CsCl", "space_group": "Fm-3m", "property": "orbital make-up of the electronic states", "method": {"name": "r²SCAN+rVV10, with Löwdin's projections of the states", "program": "our DFT code", "known_error": "In our tests on 61 crystals, our DFT code and VASP agreed within 0.05 eV on a centre and 1 point on a share nine times in ten, but another choice of orbitals often changes a share by 10 to 60% of itself, and typically moves a centre by 0.1 eV, or by 0.3 for an early metal's d and 0.7 for a metal's p."}, "notes": ["Our DFT code projects the states on free atoms' orbitals, made orthogonal by Löwdin's method, and our own script averages over energy, so counts and shares are approximate.", "A shell's centre is the mean energy of the middle 80% of its filled states, over all its element's atoms, and its marks are the means around their 10% and 90% points. Its count includes its share of the bonds, so a formally empty shell has one too.", "Energies are from the valence-band top, and states are counted down to −17 eV. A shell may have gaps between its marks, so its centre is a mean and needn't be a level. Weight in a distant band can pull a mark far out, and the centre too.", "The shares of the highest filled and the lowest empty state are means over any states that are degenerate with them. Those within 0.3 eV can differ, since a flatter band nearby can outweigh that state.", "The empty d shell of Cs isn't projected on, so the other atoms' shares take in part of that weight.", "These states are calculated without spin–orbit coupling, which would split Cs 5p.", "The remaining notes are on the crystal's structure and ground state.", "A real form can lie above another if it is made at high pressure or temperature. DFT can also misrank two forms, as r²SCAN puts rutile above anatase, and hcp Co above bcc.", "The gap of a halide in r²SCAN+rVV10 is typically 25 to 35% too narrow, by our tests."], "caution": "Some of these results are doubtful; see the notes after them.", "values": {"filled_shells": {"Cs 5p": {"electrons_per_atom": 6.0, "centre_eV": -5.8, "lower_mark_eV": -6.0, "upper_mark_eV": -5.7}, "Cl 3p": {"electrons_per_atom": 5.8, "centre_eV": -0.26, "lower_mark_eV": -0.5, "upper_mark_eV": -0.1}}, "shares_within_0.3_eV_of_the_valence_band_top_percent": {"Cl 3p": 95, "the rest": 5}, "shares_within_0.3_eV_of_the_conduction_band_bottom_percent": {"Cl 3p": 1, "the rest": 99}, "shares_of_the_highest_filled_state_percent": {"Cl 3p": 92, "the rest": 8}, "shares_of_the_lowest_empty_state_percent": {"the rest": 100}}, "structure": {"cell": {"a": 6.923}, "sites": [["Cs", "4a", 0, 0, 0], ["Cl", "4b", 0.5, 0.5, 0.5]], "relaxed_in": "r²SCAN+rVV10", "starting_structure": "a calculated one from the Materials Project"}, "ground_state": {"method": "r²SCAN+rVV10", "program": "our DFT code", "energy_above_hull_meV_per_atom": 39, "magnetic_order": "none"}, "notes_on_the_results": {"notes": ["The highest energy at which Cs 5p holds most of the states is −5.66 eV, and the next band begins 4.95 eV above that.", "The rest of the states lies in shells that aren't named, such as most elements' outer s, or in no orbital, as between the atoms. At the conduction-band bottom it is so large that the named shells are a poor description. Most metals' empty p shells aren't projected on, so their neighbours' counts and shares take in part of that weight.", "The remaining notes are on the crystal's structure and ground state.", "The crystal lies 39 meV per atom above another structure of this formula, a measured one (COD 9008789) in space group Pm-3m."]}, "run_times": {"this_property": ["Our DFT code, r²SCAN+rVV10 single point with density of states (2 atoms, 7×7×7 k-mesh, 14×14×14 k-mesh for the density of states): 5 s on 4 vCPUs (AMD EPYC)."]}}